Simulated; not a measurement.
{"formula": "V3Ru", "space_group": "Cmcm", "property": "orbital make-up of the electronic states", "method": {"name": "r²SCAN, with Löwdin's projections of the states", "program": "our DFT code", "known_error": "In our tests on 61 crystals, our DFT code and VASP agreed within 0.05 eV on a centre and 1 point on a share nine times in ten, but another choice of orbitals often changes a share by 10 to 60% of itself, and typically moves a centre by 0.1 eV, or by 0.3 for an early metal's d and 0.7 for a metal's p."}, "notes": ["Our DFT code projects the states on free atoms' orbitals, made orthogonal by Löwdin's method, and our own script averages over energy, so counts and shares are approximate.", "A shell's centre is the mean energy of the middle 80% of its filled states, over all its element's atoms, and its marks are the means around their 10% and 90% points. Its count includes its share of the bonds, so a formally empty shell has one too.", "Energies are from the Fermi level, and states are counted down to −12 eV, or −17 for V 3d. A shell may have gaps between its marks, so its centre is a mean and needn't be a level. Weight in a distant band can pull a mark far out, and the centre too.", "Densities of states are of both spins, and are converged to about 5%, except beside narrow peaks and in dips. Those at the Fermi level are averaged over about 0.1 eV, so beside a steep edge they take in its tail.", "The rest of the states lies in shells that aren't named, such as most elements' outer s, or in no orbital, as between the atoms. Most metals' empty p shells aren't projected on, so their neighbours' counts and shares take in part of that weight."], "structure": {"cell": {"a": 5.965, "b": 8.395, "c": 4.204}, "sites": [["V", "4c", 0, 0.1216, 0.25], ["V", "8g", 0.2463, 0.8753, 0.25], ["Ru", "4c", 0, 0.6266, 0.25]], "relaxed_in": "r²SCAN", "starting_structure": "a calculated one from the Open Quantum Materials Database"}, "values": {"filled_shells": {"V 3d": {"electrons_per_atom": 3.9, "centre_eV": -1.81, "lower_mark_eV": -4.0, "upper_mark_eV": -0.5}, "Ru 4d": {"electrons_per_atom": 7.3, "centre_eV": -3.32, "lower_mark_eV": -4.6, "upper_mark_eV": -1.6}}, "states_at_the_fermi_level_per_eV_per_atom": 0.48, "mean_states_per_eV_per_atom_in_ranges_from_the_fermi_level": {"−1.5 to 0 eV": 1.17, "−0.3 to 0 eV": 0.6, "0 to 0.3 eV": 0.53, "0 to 1.5 eV": 1.08}, "shares_at_the_fermi_level_percent": {"V 3d": 71, "Ru 4d": 11, "the rest": 18}, "states_at_the_fermi_level_per_eV_per_atom_of_its_element": {"V 3d": 0.45, "Ru 4d": 0.21}}, "ground_state": {"method": "r²SCAN", "program": "our DFT code", "energy_above_hull_meV_per_atom": 0, "magnetic_order": "none"}, "notes_on_the_results": {"notes": ["Within 1.5 eV of the Fermi level the density of states, per eV and atom and averaged over about 0.1 eV, is highest (1.78) at +1.15 eV. Within 1.5 eV of the Fermi level it is lowest (0.48) at the Fermi level."]}, "run_times": {"this_property": ["Our DFT code, r²SCAN single point with density of states (8 atoms, 441 k-points, 3,136-point k-mesh for the density of states): 19 s on 16 vCPUs (AMD EPYC)."]}}